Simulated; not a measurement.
{"formula": "La2Ni5Zn2", "space_group": "R-3m", "property": "relaxed structure and formation energy", "method": {"name": "r²SCAN", "program": "dft", "known_error": "On alloys and other crystals with few anions or none in our tests, it missed measured formation enthalpies by 0.05 eV per atom and volumes by 1.5% on average. Its competing phases and elements may have used any of our builds. Put on one zero, their energies agreed within 0.13 meV per atom in nine of ten, but about one magnetic run in fifty ended in another state."}, "notes": ["A learned potential took the relaxation's first steps, and DFT finished it. No distortion of lower symmetry was looked for, except any that an order of spins or orbitals brings, so the crystal may be unstable against one.", "The hull is built from a list of measured and predicted phases of these elements, in the same method. Most of those were relaxed by a learned potential and then loosely by DFT, which in a few left the potential's cell as it was.", "In our tests the cohesive energies of 22 transition metals missed by 0.4 eV per atom on average, and a compound carries its elements' errors in proportion.", "The states at the Fermi level are averaged over about 0.1 eV.", "A label such as La1 counts that element's sites, in the structure's order.", "The formation energy is relative to double hcp La, ferromagnetic fcc Ni and hcp Zn.", "Our list of phases has no other structure of this formula, so none was compared."], "structure": {"cell": {"a": 5.124, "c": 37.047}, "sites": [["La", "6c", 0, 0, 0.3543], ["La", "6c", 0, 0, 0.4433], ["Ni", "6c", 0, 0, 0.1112], ["Ni", "6c", 0, 0, 0.2227], ["Ni", "18h", 0.1666, 0.8334, 0.7242], ["Zn", "3a", 0, 0, 0], ["Zn", "9d", 0.5, 0, 0.5]], "relaxed_in": "r²SCAN", "before_relaxation": {"source": "a guess, made by putting other elements into another crystal's structure, and relaxing or resizing it with learned potentials", "space_group": "R-3m", "cell": {"a": 5.12, "c": 37.105}, "sites": [["La", "6c", 0, 0, 0.3543], ["La", "6c", 0, 0, 0.4435], ["Ni", "6c", 0, 0, 0.1112], ["Ni", "6c", 0, 0, 0.2226], ["Ni", "18h", 0.1662, 0.8338, 0.7244], ["Zn", "3a", 0, 0, 0], ["Zn", "9d", 0.5, 0, 0.5]]}}, "values": {"formation_energy_eV_per_atom": -0.294, "energy_above_hull_meV_per_atom": 46, "cohesive_energy_eV_per_atom": 4.08, "band_gap_eV": 0.0, "states_at_fermi_level_per_eV_per_atom": 0.5, "unenhanced_sommerfeld_coefficient_mJ_per_K2_per_mol_of_atoms": 1.18, "density_g_per_cm3": 8.3, "volume_Å3_per_atom": 15.6, "magnetic_order": "none", "dimensions_of_bonding": 3, "is_polar": false, "nearest_neighbours_Å": {"Ni–Ni": 2.46, "Ni–Zn": 2.53, "La–Ni": 2.9}, "neighbours": {"La1": "9 Ni (6 at 2.90 and 3 at 3.26 Å), 3 Zn at 3.06 Å and 4 La (1 at 3.30 and 3 at 3.34 Å)", "La2": "12 Ni (6 at 2.96 and 6 at 3.22 Å), 1 La at 3.30 Å and 6 Zn at 3.31 Å", "Ni1 and Ni2": "6 Ni (3 at 2.46 to 2.48 and 3 at 2.96 Å), 3 Zn at 2.53 to 2.55 Å and 3 La at 2.96 Å", "Ni3": "6 Ni (1 at 2.46, 1 at 2.48 and 4 at 2.56 Å), 1 Zn at 2.59 Å and 5 La (2 at 2.90, 2 at 3.22 and 1 at 3.26 Å) [icosahedron]", "Zn1": "6 Ni at 2.59 Å and 6 La at 3.06 Å [icosahedron]", "Zn2": "4 Ni (2 at 2.53 and 2 at 2.55 Å), 4 Zn at 2.56 Å and 4 La at 3.31 Å [icosahedron]"}, "lowest_mixture_of_other_formulas": [{"formula": "LaNi2Zn", "space_group": "R-3m", "share_of_atoms": 0.667, "formation_energy_eV_per_atom": -0.358, "structure_is_from": "OQMD"}, {"formula": "LaNi4Zn", "space_group": "Cmmm", "share_of_atoms": 0.333, "formation_energy_eV_per_atom": -0.304, "structure_is_by_analogy": true}], "energy_above_that_mixture_meV_per_atom": 46}, "notes_on_the_results": {"notes": ["The relaxed crystal is itself among the listed phases, one built by analogy with a form of Ce₂Ni₅Zn₂.", "No lower state came from starting with parallel spins."]}, "run_times": {"relaxation_and_ground_state": ["The learned potential PET-OMat, first guess at the structure, which DFT may not use (18 atoms): 11 s on 4 vCPUs (AMD EPYC).", "r²SCAN single point, 4 runs (18 atoms): from 19 s (121 k-points, light settings) to 39 s (49 k-points, spin-polarised) on 4 vCPUs (Intel Xeon), summing to 1.9 min.", "r²SCAN single point (18 atoms, 392 k-points): 18 s on 16 vCPUs (Intel Xeon).", "r²SCAN relaxation (18 atoms, 169 k-points, 5 steps): 15 s on 16 vCPUs (Intel Xeon).", "r²SCAN single point with band energies (18 atoms, 200 k-points, bands at 88 k-points): 23 s on 16 vCPUs (Intel Xeon).", "Together these used 23 vCPU-minutes."]}}